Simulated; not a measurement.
{"material": "amorphous Be₁O₀.₆₁N₀.₂₆ on 4H-SiC", "family": "amorphous insulators on GaN and silicon carbide", "design": {"channel": "4H-SiC", "host": "Be", "guest": null, "share": 0.5, "nitrogen": 0.3}, "what": "one cell of amorphous Be₁O₀.₆₁N₀.₂₆", "formula": "Be86N22O53", "method": "Quenched from the melt with the learned potential PET-MAD, which also gave the vibrations, and relaxed with its cell in r²SCAN (our DFT code). The gap with vibrations is from one snapshot, so its difference from the gap at rest is noisy. A gap is at Γ. It passes over one filled level for every 20 anions, and up to as many empty ones that are spread over fewer than ten atoms. The optical permittivity is from r²SCAN in VASP.", "check_against_measurements": {"summary": "Barriers for holes were compared with 18 photoemission values from three groups, mostly of simple oxides on GaN. A change of insulator within one group's values was 0.63 eV off, against 1.03 eV for predicting no change, but among the metal oxides alone it was hardly better than predicting no change. Barriers for electrons failed the same check (1.6 eV off, no better than no change), and oxynitrides, the interface's own dipole and the other properties are unchecked.", "properties": {"barrier for holes": {"bar": "missed, with an error in a change of 0.63 eV, where 0.5 was allowed and predicting no change gives 1.03", "least_change_taken_as_resolved": "0.65 eV"}}, "failed": {"barrier for electrons": "an error in a change of 1.63 eV, against a bar of 0.50 and 1.60 for predicting no change"}}, "known_limit": "Against 12 measured cases on GaN and SiC, ten of this method's conduction edges were within about 0.8 eV, as often high as low. MgO's was about 3 eV too low, and that of an oxide of Al and Ti 1.5 eV too high. So a change in the barrier for electrons between insulators was no better than predicting none.", "caveats": ["By our own rule, a cell is partly crystallised if its cations' strongest Bragg peak is over half a perfect crystal's. Glassy ones have 0.15 to 0.4 of it, and some lie between.", "The hybrid's gaps of these glasses can miss those of real films by about 2 eV either way. Silica's is 9.9 eV against a measured 8.9 (Afanas'ev and Stesmans, 2000), and MgO's barriers on GaN are 2.3 eV for holes and 0.1 for electrons, against a measured 1.2 and 2.8 (Supardan and colleagues, 2019)."], "quench_ps": 15.3, "partly_crystallised": false, "density_g_cm3": 2.391, "optical_permittivity_zz": 3.126, "gap_ev": {"r2scan": 4.989, "hse06": 5.95, "dielectric_dependent_pbe0": 7.313, "dielectric_dependent_pbe0_with_vibrations": 6.765}, "cations": {"Be": {"anions_around": 3.442, "median_bond_angstrom": 1.637}}, "largest_force_left_ev_angstrom": 0.024, "structure_from_learned_potential": {"lattice_angstrom": [[11.059, 0.0, 0.0], [0.0, 11.059, 0.0], [0.0, 0.0, 11.059]], "sites_fractional": [["Be", 0.5051, 0.1887, 0.8737], ["Be", 0.4296, 0.2021, 0.1043], ["O", 0.5312, 0.7478, 0.3213], ["Be", 0.8217, 0.6008, 0.9584], ["O", 0.2885, 0.5636, 0.7143], ["O", 0.5216, 0.9339, 0.7616], ["Be", 0.2864, 0.9027, 0.5427], ["N", 0.3787, 0.0174, 0.5571], ["O", 0.704, 0.0941, 0.735], ["N", 0.815, 0.2536, 0.9696], ["Be", 0.1176, 0.4445, 0.2549], ["Be", 0.7215, 0.8837, 0.2417], ["O", 0.0326, 0.3744, 0.954], ["N", 0.8823, 0.0153, 0.5682], ["O", 0.808, 0.1264, 0.3871], ["O", 0.6461, 0.048, 0.5062], ["Be", 0.646, 0.5176, 0.0883], ["Be", 0.5686, 0.0738, 0.245], ["O", 0.3161, 0.4753, 0.4656], ["Be", 0.466, 0.8429, 0.8799], ["Be", 0.0365, 0.9777, 0.5207], ["Be", 0.0101, 0.8705, 0.0962], ["O", 0.6351, 0.5261, 0.727], ["Be", 0.6152, 0.7583, 0.4344], ["O", 0.9353, 0.7263, 0.5145], ["Be", 0.9267, 0.2049, 0.7058], ["Be", 0.4125, 0.8798, 0.0628], ["O", 0.4329, 0.244, 0.4572], ["N", 0.4346, 0.3815, 0.6465], ["N", 0.1238, 0.3076, 0.1979], ["O", 0.1717, 0.961, 0.7855], ["Be", 0.5328, 0.4222, 0.7573], ["Be", 0.8449, 0.266, 0.1056], ["N", 0.701, 0.0134, 0.1761], ["O", 0.889, 0.1568, 0.1808], ["O", 0.7894, 0.5605, 0.0978], ["Be", 0.2335, 0.5701, 0.1254], ["Be", 0.067, 0.7435, 0.565], ["O", 0.6102, 0.3884, 0.0479], ["Be", 0.9701, 0.7396, 0.7924], ["Be", 0.8393, 0.4858, 0.2166], ["Be", 0.3802, 0.6816, 0.7159], ["N", 0.1953, 0.1018, 0.9649], ["Be", 0.2742, 0.2215, 0.9178], ["Be", 0.7704, 0.9907, 0.4445], ["Be", 0.9248, 0.1081, 0.4565], ["Be", 0.7578, 0.5282, 0.4247], ["O", 0.3323, 0.5516, 0.2311], ["O", 0.1417, 0.7448, 0.2846], ["Be", 0.3452, 0.1484, 0.5198], ["O", 0.4669, 0.6355, 0.5933], ["Be", 0.5755, 0.8482, 0.6639], ["Be", 0.1033, 0.0661, 0.848], ["Be", 0.4216, 0.0294, 0.6946], ["O", 0.8257, 0.4779, 0.8766], ["Be", 0.9389, 0.5486, 0.8042], ["Be", 0.6143, 0.6556, 0.8103], ["O", 0.4738, 0.6976, 0.834], ["O", 0.1319, 0.8847, 0.5588], ["Be", 0.3289, 0.4424, 0.7852], ["O", 0.1643, 0.6544, 0.5065], ["Be", 0.4148, 0.7617, 0.5406], ["O", 0.0278, 0.2547, 0.619], ["Be", 0.2107, 0.737, 0.4017], ["O", 0.4168, 0.1496, 0.7648], ["Be", 0.125, 0.0458, 0.298], ["Be", 0.1105, 0.3987, 0.8421], ["O", 0.0962, 0.726, 0.7187], ["Be", 0.3389, 0.3415, 0.522], ["N", 0.0509, 0.4751, 0.7289], ["N", 0.823, 0.3148, 0.7018], ["Be", 0.5917, 0.6962, 0.2115], ["Be", 0.393, 0.488, 0.3364], ["O", 0.0963, 0.9604, 0.1818], ["Be", 0.3842, 0.5175, 0.5946], ["Be", 0.9911, 0.2609, 0.2168], ["N", 0.609, 0.3114, 0.8299], ["Be", 0.6147, 0.0278, 0.8163], ["O", 0.1315, 0.7903, 0.0444], ["O", 0.2467, 0.0947, 0.2338], ["Be", 0.9591, 0.5156, 0.4115], ["O", 0.4786, 0.9868, 0.3342], ["O", 0.9499, 0.7454, 0.141], ["N", 0.5491, 0.6252, 0.0936], ["Be", 0.7477, 0.1396, 0.2568], ["N", 0.3098, 0.628, 0.0176], ["Be", 0.1829, 0.8456, 0.7033], ["O", 0.4133, 0.2524, 0.974], ["Be", 0.0407, 0.667, 0.0421], ["Be", 0.0321, 0.6581, 0.2352], ["Be", 0.2525, 0.9758, 0.9016], ["Be", 0.5049, 0.9839, 0.4807], ["Be", 0.4735, 0.2772, 0.3189], ["Be", 0.1845, 0.5281, 0.4599], ["Be", 0.1182, 0.1914, 0.5213], ["Be", 0.6822, 0.3084, 0.9571], ["N", 0.882, 0.8618, 0.7924], ["Be", 0.91, 0.9524, 0.8941], ["O", 0.6617, 0.298, 0.5224], ["Be", 0.5259, 0.3161, 0.5441], ["O", 0.5094, 0.4186, 0.3402], ["Be", 0.1886, 0.8336, 0.184], ["O", 0.3414, 0.8725, 0.1925], ["O", 0.9653, 0.6468, 0.919], ["Be", 0.5, 0.3715, 0.9551], ["O", 0.7134, 0.6924, 0.9134], ["Be", 0.6317, 0.3655, 0.3045], ["Be", 0.8964, 0.37, 0.9299], ["O", 0.5527, 0.8648, 0.0155], ["Be", 0.3422, 0.2597, 0.7065], ["O", 0.3233, 0.8013, 0.6573], ["Be", 0.8302, 0.6814, 0.1724], ["Be", 0.817, 0.7532, 0.4498], ["N", 0.2446, 0.241, 0.5762], ["N", 0.2355, 0.322, 0.8078], ["Be", 0.7331, 0.4259, 0.7795], ["N", 0.0666, 0.0895, 0.4257], ["Be", 0.1555, 0.2998, 0.6775], ["Be", 0.7077, 0.2341, 0.7525], ["Be", 0.3739, 0.015, 0.2314], ["Be", 0.0555, 0.4061, 0.0902], ["Be", 0.9536, 0.4012, 0.6374], ["Be", 0.9088, 0.9765, 0.7098], ["N", 0.3381, 0.8725, 0.9415], ["O", 0.0868, 0.465, 0.3895], ["O", 0.4692, 0.0682, 0.1306], ["Be", 0.8557, 0.6207, 0.5817], ["O", 0.9085, 0.5939, 0.2986], ["N", 0.6178, 0.213, 0.2939], ["Be", 0.633, 0.7416, 0.0314], ["Be", 0.778, 0.3616, 0.5688], ["O", 0.5905, 0.0874, 0.9354], ["O", 0.7337, 0.4554, 0.306], ["O", 0.6575, 0.7475, 0.7039], ["O", 0.7134, 0.763, 0.1716], ["Be", 0.1453, 0.5891, 0.7067], ["O", 0.3301, 0.8085, 0.4289], ["Be", 0.7409, 0.0563, 0.6111], ["Be", 0.4229, 0.8422, 0.3184], ["O", 0.3802, 0.2737, 0.2112], ["N", 0.9589, 0.0916, 0.8092], ["Be", 0.247, 0.2397, 0.2191], ["N", 0.7095, 0.653, 0.4882], ["Be", 0.7825, 0.7525, 0.779], ["O", 0.4404, 0.4709, 0.8733], ["Be", 0.1744, 0.0592, 0.1024], ["O", 0.8675, 0.6441, 0.7224], ["O", 0.5403, 0.843, 0.5289], ["Be", 0.4206, 0.6026, 0.9309], ["O", 0.9139, 0.9645, 0.0299], ["Be", 0.5898, 0.0073, 0.0529], ["Be", 0.6719, 0.1824, 0.4329], ["N", 0.8686, 0.4726, 0.5219], ["Be", 0.8937, 0.1575, 0.9124], ["N", 0.0919, 0.5458, 0.1414], ["O", 0.7617, 0.8662, 0.3785], ["O", 0.9094, 0.3708, 0.1689], ["Be", 0.2573, 0.7593, 0.9851], ["Be", 0.4099, 0.6062, 0.1249], ["Be", 0.836, 0.0352, 0.1199], ["Be", 0.6225, 0.6294, 0.6121]]}, "structure_after_r2scan": {"lattice_angstrom": [[10.981, 0.023, -0.114], [0.023, 10.974, 0.044], [-0.114, 0.044, 11.131]], "sites_fractional": [["Be", 0.5063, 0.1862, 0.8735], ["Be", 0.4321, 0.203, 0.104], ["O", 0.5271, 0.7425, 0.3197], ["Be", 0.8238, 0.5985, 0.958], ["O", 0.2901, 0.5628, 0.7156], ["O", 0.5213, 0.932, 0.761], ["Be", 0.2846, 0.905, 0.5415], ["N", 0.3778, 0.019, 0.5563], ["O", 0.7042, 0.0908, 0.7352], ["N", 0.8223, 0.2435, 0.9703], ["Be", 0.1161, 0.4473, 0.2547], ["Be", 0.7224, 0.8831, 0.2437], ["O", 0.037, 0.3732, 0.9551], ["N", 0.8827, 0.0154, 0.5682], ["O", 0.8054, 0.129, 0.3894], ["O", 0.6447, 0.0482, 0.5061], ["Be", 0.6492, 0.5144, 0.0869], ["Be", 0.5676, 0.0728, 0.2451], ["O", 0.3172, 0.4783, 0.4654], ["Be", 0.4658, 0.8418, 0.8793], ["Be", 0.0346, 0.9795, 0.5197], ["Be", 0.0108, 0.8759, 0.0935], ["O", 0.6366, 0.5244, 0.7284], ["Be", 0.6073, 0.7508, 0.4363], ["O", 0.934, 0.7239, 0.5163], ["Be", 0.9283, 0.2052, 0.7116], ["Be", 0.4118, 0.8796, 0.0619], ["O", 0.4294, 0.2456, 0.4554], ["N", 0.4378, 0.3803, 0.6453], ["N", 0.1232, 0.3093, 0.1996], ["O", 0.1749, 0.9643, 0.7813], ["Be", 0.5343, 0.4201, 0.7573], ["Be", 0.8431, 0.2689, 0.1058], ["N", 0.7003, 0.0139, 0.1773], ["O", 0.8849, 0.1608, 0.1873], ["O", 0.7905, 0.5629, 0.0962], ["Be", 0.2311, 0.5712, 0.1247], ["Be", 0.0664, 0.7432, 0.5657], ["O", 0.6187, 0.3826, 0.0491], ["Be", 0.972, 0.7366, 0.7909], ["Be", 0.8389, 0.4886, 0.2159], ["Be", 0.3808, 0.6814, 0.7183], ["N", 0.196, 0.1016, 0.9642], ["Be", 0.2785, 0.2201, 0.9159], ["Be", 0.7713, 0.9913, 0.4465], ["Be", 0.9237, 0.1116, 0.4583], ["Be", 0.7538, 0.525, 0.4254], ["O", 0.3302, 0.5532, 0.2318], ["O", 0.1384, 0.7495, 0.2841], ["Be", 0.3415, 0.1512, 0.5193], ["O", 0.4669, 0.6354, 0.5946], ["Be", 0.5745, 0.8479, 0.6628], ["Be", 0.1051, 0.0684, 0.8434], ["Be", 0.4201, 0.0293, 0.6945], ["O", 0.8286, 0.4736, 0.8793], ["Be", 0.9404, 0.5442, 0.8056], ["Be", 0.615, 0.6549, 0.8105], ["O", 0.4753, 0.6969, 0.8358], ["O", 0.1309, 0.8845, 0.5574], ["Be", 0.3287, 0.4448, 0.7932], ["O", 0.1629, 0.6548, 0.5056], ["Be", 0.4121, 0.7618, 0.5419], ["O", 0.0249, 0.2546, 0.6196], ["Be", 0.2066, 0.7399, 0.4024], ["O", 0.4149, 0.1485, 0.766], ["Be", 0.1228, 0.0498, 0.2976], ["Be", 0.1139, 0.3956, 0.8446], ["O", 0.0981, 0.7253, 0.7186], ["Be", 0.3389, 0.3435, 0.5222], ["N", 0.0535, 0.4713, 0.7284], ["N", 0.8226, 0.3149, 0.704], ["Be", 0.5889, 0.6926, 0.2105], ["Be", 0.3928, 0.4921, 0.3389], ["O", 0.0914, 0.9657, 0.1792], ["Be", 0.3855, 0.5171, 0.5964], ["Be", 0.9891, 0.2647, 0.2191], ["N", 0.6108, 0.308, 0.8326], ["Be", 0.6163, 0.0242, 0.8167], ["O", 0.131, 0.794, 0.044], ["O", 0.2467, 0.095, 0.2343], ["Be", 0.9578, 0.5205, 0.4112], ["O", 0.4776, 0.9854, 0.3335], ["O", 0.9452, 0.7536, 0.135], ["N", 0.5474, 0.6205, 0.0906], ["Be", 0.7471, 0.1416, 0.2595], ["N", 0.308, 0.6244, 0.0157], ["Be", 0.185, 0.8465, 0.703], ["O", 0.4176, 0.2512, 0.9738], ["Be", 0.0397, 0.6692, 0.041], ["Be", 0.0305, 0.6623, 0.2335], ["Be", 0.2533, 0.9762, 0.9003], ["Be", 0.5033, 0.9845, 0.4797], ["Be", 0.4715, 0.2785, 0.3189], ["Be", 0.1843, 0.5288, 0.4588], ["Be", 0.1159, 0.195, 0.5229], ["Be", 0.6887, 0.3004, 0.9585], ["N", 0.8841, 0.8594, 0.7905], ["Be", 0.9132, 0.9548, 0.8855], ["O", 0.6615, 0.2983, 0.5198], ["Be", 0.5257, 0.3151, 0.5436], ["O", 0.509, 0.4206, 0.3402], ["Be", 0.1886, 0.8348, 0.1825], ["O", 0.3392, 0.872, 0.1901], ["O", 0.9679, 0.645, 0.9178], ["Be", 0.508, 0.3676, 0.9527], ["O", 0.7141, 0.6912, 0.9138], ["Be", 0.6305, 0.3666, 0.3026], ["Be", 0.9003, 0.3607, 0.9275], ["O", 0.5527, 0.8634, 0.0165], ["Be", 0.342, 0.2612, 0.7059], ["O", 0.3238, 0.8017, 0.6575], ["Be", 0.8295, 0.6839, 0.1719], ["Be", 0.8155, 0.7525, 0.4491], ["N", 0.2428, 0.247, 0.577], ["N", 0.2387, 0.3223, 0.8081], ["Be", 0.7358, 0.4244, 0.7804], ["N", 0.0652, 0.0924, 0.4254], ["Be", 0.1525, 0.3093, 0.6772], ["Be", 0.7124, 0.2302, 0.7601], ["Be", 0.3732, 0.0149, 0.2294], ["Be", 0.0546, 0.4083, 0.09], ["Be", 0.9525, 0.399, 0.6372], ["Be", 0.9114, 0.9763, 0.708], ["N", 0.3378, 0.87, 0.9397], ["O", 0.0851, 0.4671, 0.3877], ["O", 0.4682, 0.0664, 0.1293], ["Be", 0.8545, 0.6184, 0.5822], ["O", 0.9073, 0.6005, 0.2963], ["N", 0.6145, 0.2131, 0.2927], ["Be", 0.6327, 0.7396, 0.0311], ["Be", 0.7775, 0.3603, 0.57], ["O", 0.5926, 0.0832, 0.9351], ["O", 0.7328, 0.4576, 0.3031], ["O", 0.6578, 0.7464, 0.7035], ["O", 0.7097, 0.7617, 0.1747], ["Be", 0.1466, 0.5875, 0.7084], ["O", 0.3277, 0.8093, 0.4288], ["Be", 0.7408, 0.0581, 0.6112], ["Be", 0.4203, 0.8406, 0.3183], ["O", 0.3805, 0.2746, 0.2079], ["N", 0.9595, 0.0903, 0.8089], ["Be", 0.2476, 0.241, 0.2189], ["N", 0.7075, 0.6505, 0.4897], ["Be", 0.7839, 0.7507, 0.7775], ["O", 0.4454, 0.4705, 0.875], ["Be", 0.1736, 0.0625, 0.1015], ["O", 0.8679, 0.64, 0.7221], ["O", 0.5388, 0.8417, 0.5277], ["Be", 0.4277, 0.6023, 0.9374], ["O", 0.911, 0.9906, 0.0186], ["Be", 0.5903, 0.005, 0.0534], ["Be", 0.6698, 0.1826, 0.4324], ["N", 0.8688, 0.4701, 0.5198], ["Be", 0.9049, 0.1337, 0.9341], ["N", 0.0883, 0.5499, 0.1413], ["O", 0.7661, 0.8682, 0.3782], ["O", 0.9086, 0.3745, 0.1673], ["Be", 0.2561, 0.7581, 0.9838], ["Be", 0.4081, 0.6012, 0.1246], ["Be", 0.8311, 0.0437, 0.1195], ["Be", 0.623, 0.6275, 0.614]]}, "run_times": ["r²SCAN and HSE06 on the channel's crystal in our DFT code (8 atoms): 8 s on 16 vCPUs (Intel Xeon).", "melt, quench and vibrations of the glass with PET-MAD, 6 runs (161 atoms): 1,662 to 3,516 s each on 4 vCPUs (AMD EPYC, Intel Xeon).", "r²SCAN relaxation of the glass in our DFT code, 6 runs (161 atoms): 75 to 212 s each on 16 vCPUs (AMD EPYC).", "levels of the glass in our DFT code, once with HSE06 and twice with dielectric-dependent PBE0, 6 runs (161 atoms): 147 to 275 s each on 16 vCPUs (AMD EPYC).", "melt and quench of the insulator on the channel with PET-MAD, 10 runs (330 atoms): 1,388 to 2,759 s each on 16 vCPUs (AMD EPYC).", "r²SCAN relaxation of the stack in our DFT code, 10 runs (426 atoms): 173 to 332 s each on 16 vCPUs (Intel Xeon)."]}